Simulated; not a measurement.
{"formula": "Hf2ZrPd4Sb4", "space_group": "Pm", "property": "Bader charges", "method": {"name": "r²SCAN, with Bader's analysis of the density", "program": "our DFT code", "known_error": "In our tests on over 100 crystals, our DFT code's and VASP's mean charges of an element differed by 0.01 e in the median, and by about 0.3 e at most, in perchlorates, where our DFT code's match a calculation with all the electrons."}, "notes": ["Sites are numbered by element in the order of the structure's list, and are given only where an element's atoms differ by 0.05 e or more.", "A Bader charge is not an oxidation state: in a salt it's usually smaller, and in an alloy it also counts how the atoms share the space.", "Our own script averages the atoms' charges, and gives any maximum of the density on a bond between two like atoms of a non-metal or metalloid to those atoms.", "Electrons between the atoms, as in an electride, count as an atom's unless the density has a maximum there.", "The values leave out spin–orbit coupling."], "values": {"mean_charges_e": {"Hf": 1.61, "Zr": 1.54, "Pd": -0.67, "Sb": -0.52}, "charges_of_unlike_sites_e": {"Hf1": 1.55, "Hf2": 1.67, "Pd1": -0.6, "Pd2": -0.66, "Pd3": -0.71, "Pd4": -0.72, "Sb1": -0.31, "Sb2": -0.49, "Sb3": -0.75, "Sb4": -0.52}, "mean_basin_volumes_Å3": {"Hf": 15.3, "Zr": 15.2, "Pd": 19.7, "Sb": 26.1}}, "structure": {"cell": {"a": 6.895, "b": 4.169, "c": 7.966, "beta": 90.8}, "sites": [["Hf", "1a", 0, 0, 0], ["Hf", "1b", 0.4355, 0.5, 0.4999], ["Zr", "1a", 0.5131, 0, 0.9], ["Pd", "1a", 0.1174, 0, 0.6381], ["Pd", "1a", 0.5822, 0, 0.2684], ["Pd", "1b", 0.3437, 0.5, 0.1403], ["Pd", "1b", 0.8227, 0.5, 0.7724], ["Sb", "1a", 0.1846, 0, 0.3164], ["Sb", "1a", 0.724, 0, 0.5794], ["Sb", "1b", 0.2254, 0.5, 0.8206], ["Sb", "1b", 0.7429, 0.5, 0.1062]], "relaxed_in": "r²SCAN", "starting_structure": "a calculated one from the Open Quantum Materials Database"}, "ground_state": {"method": "r²SCAN", "program": "our DFT code", "energy_above_hull_meV_per_atom": 97, "magnetic_order": "none"}, "run_times": {"this_property": ["Our DFT code, r²SCAN single point with Bader charges (11 atoms, 378 k-points): 35 s on 16 vCPUs (AMD EPYC)."]}}